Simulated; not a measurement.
{"formula": "Cu2InAlS4", "space_group": "I-4", "property": "surface energy and band edges", "of": {"face": "(1 1 2)", "terminations": ["Cu2InAl, with S at 0.65 Å beneath it as cut", "3 S, with S at 0.18 Å beneath it as cut"]}, "method": {"name": "r²SCAN on a slab", "program": "dft"}, "notes": ["The cut breaks 4.0 Cu–S (2.30 to 2.32 Å), 2.0 Al–S (2.27 Å) and 2.0 In–S (2.48 Å) bonds per nm², for the two new faces together.", "The slab's two sides differ, so its energy and stress are their means, and any pair of numbers is in the order of the terminations.", "The slab is bare and stoichiometric. A learned potential (PET-OMat) chose its cut.", "The remaining notes are on the crystal's structure and ground state.", "r²SCAN puts Cu's and Ag's filled d levels too high, so such a compound's gap is typically 0.6 to 1.1 eV too narrow, and can close."], "caution": "Some of these results are doubtful; see the notes after them.", "structure": {"cell": {"a": 5.406, "c": 10.805}, "sites": [["Cu", "2a", 0, 0, 0], ["Cu", "2c", 0, 0.5, 0.25], ["In", "2b", 0, 0, 0.5], ["Al", "2d", 0, 0.5, 0.75], ["S", "8g", 0.2319, 0.2399, 0.8674]], "relaxed_in": "r²SCAN", "starting_structure": "a calculated one from the Materials Project", "slab": {"atoms": 48, "thickness_A": 18.7, "surface_cell": {"a": 6.62, "b": 7.65, "gamma": 90.0}}}, "values": {"mean_surface_energy_J_per_m2": null, "ionisation_energy_eV": null, "electron_affinity_eV": null}, "ground_state": {"method": "r²SCAN", "program": "dft", "energy_above_hull_meV_per_atom": 5, "magnetic_order": "none"}, "notes_on_the_results": {"notes": ["As cut, the slab has an electric field inside, from a polar cut or from charge that passes between its sides, and it wasn't relaxed. Another termination of this face needn't have one. Such a field tilts a slab's levels, and makes its energy depend on its thickness. So its figures are unreliable, and none is given as a value."], "on_the_method": {"known_error": "None applies, since it gives no value."}}, "run_times": {"this_property": ["The learned potential PET-OMat, first guess at the structure, which DFT may not use (8 atoms): 10 s on 4 vCPUs (Intel Xeon).", "The learned potential PET-OMat, screening and relaxations of candidate slabs, 4 runs (at most 128 atoms): from 51 s (1 face) to 5.0 min (14 faces) on 16 vCPUs, summing to 9.7 min.", "r²SCAN single point, 15 runs: from 16 s (24 atoms, 16 k-points, cell with vacuum) to 3.0 min (72 atoms, 40 k-points, cell with vacuum) on 16 vCPUs (AMD EPYC), summing to 12 min.", "r²SCAN single point, 5 runs: from 13 s (8 atoms, 96 k-points) to 22 s (24 atoms, 6 k-points, cell with vacuum) on 4 vCPUs (AMD EPYC), summing to 90 s.", "r²SCAN single point, 5 runs: from 6 s (8 atoms, 80 k-points) to 73 s (24 atoms, 16 k-points, cell with vacuum) on 4 vCPUs, summing to 3.2 min.", "r²SCAN single point (48 atoms, 12 k-points, cell with vacuum): 4 s on one H100 GPU.", "r²SCAN relaxation in a fixed cell, 2 runs (24 atoms, 9 k-points, cell with vacuum): 34 s (5 steps) and 2.1 min (6 steps) on 4 vCPUs.", "r²SCAN relaxation in a fixed cell (48 atoms, 6 k-points, cell with vacuum, 5 steps): 47 s on 16 vCPUs (Intel Xeon).", "r²SCAN relaxation in a fixed cell, 5 runs (cell with vacuum): from 16 s (24 atoms, 9 k-points, 5 steps) to 85 s (72 atoms, 10 k-points, 5 steps) on 16 vCPUs (AMD EPYC), summing to 3.0 min.", "r²SCAN single point with band energies, 4 runs (cell with vacuum): from 51 s (40 atoms, 16 k-points, bands at 20 k-points) to 2.4 min (72 atoms, 12 k-points, bands at 22 k-points) on 16 vCPUs (AMD EPYC), summing to 5.4 min.", "r²SCAN single point with band energies, 2 runs (8 atoms, bands at 1 k-point): 7 s (4×4×4 k-mesh) and 8 s (5×5×5 k-mesh) on 4 vCPUs (AMD EPYC).", "HSE06 single point (8 atoms, 5×5×5 k-mesh): 12 s on 16 vCPUs (AMD EPYC).", "HSE06 single point, 4 runs (cell with vacuum): from 27 s (24 atoms, 4 k-points) to 3.0 min (48 atoms, 6 k-points) on 16 vCPUs (AMD EPYC), summing to 4.6 min.", "Together these used 10 vCPU-hours and 4 s of an H100.", "These runs were for 5 cuts of its faces together."]}}